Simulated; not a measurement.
{"material": "V₂AlC on ZnTe(001)", "family": "metallic compounds on III–V and II–VI semiconductors", "design": {"semiconductor": "ZnTe", "face": "(001)", "contact": "V2AlC"}, "name": "V₂AlC on ZnTe(001)", "semiconductor": "ZnTe", "semiconductor_face": "(001)", "contact": "V2AlC", "contact_structure": "MAX phase", "contact_space_group": "P6_3/mmc", "spin": "none, so any magnetic order is left out", "terminating_element": null, "segregated_element": null, "method": "Periodic cells of alternating semiconductor and contact, each with two interfaces and its own orientation of the contact, which takes the strain. The learned potential PET-MAD chose each cell's endings and arrangement. Our DFT code then relaxed all but the semiconductor's middle in r²SCAN (PAW, 480 eV). A barrier joins r²SCAN's Fermi level to the bulk's HSE06 band edges through the electrostatic potential in that middle, with spin–orbit coupling in the valence edge. It and the interface energy are means of the cell's two interfaces. The interface energy is against the bulk semiconductor and the strained contact, whose strain energy is the learned potential's, at the chemical potentials given, which are in the middle of any range that is left free, and against the pure element for any added atoms. That with no reservoir has each cell at the potentials that favour it least, of those that the two crystals allow. A relaxation has settled once its forces are under 0.12 eV/Å and the next step promises under 0.03 eV, or once they are under 0.35 eV/Å and two steps have gained under 0.03 eV.", "check_against_measurements": {"summary": "This method failed its comparison with measurements on such contacts. Against 47 published barriers of cleanly laid contacts on III–V crystals, nearly all pure metals and two on an antimony-covered face, it was 0.30 eV off (root mean square), and 0.19 eV too low on average. The difference between two contacts on one crystal was 0.22 eV off, which is worse than the 0.17 eV of predicting none, though the difference between two semiconductors under one metal did beat that. These compounds, the ordered alloys and interface energies are unchecked. So these values are this method's, and aren't known to be a real contact's.", "properties": {}}, "notes": ["every interface is clean and at 0 K; the search lets the outer 3 to 4 Å of each crystal mix, which for a reactive metal can take up most or all of the contact, as that may be only 11 Å thick", "the search is short and can miss the lowest arrangement, and the barriers have no image lowering or band bending", "the k-mesh is shifted to leave out the zone's centre, so states at a band's very edge aren't sampled; a negative barrier means that the Fermi level lies in the band, and its size is rough", "VASP supplied the band edges' small steps from the k-mesh to the true extrema, and the spin–orbit shift", "the comparison with measurements above has no II–VI crystal; in a separate one, electron barriers on ZnS, ZnTe and CdTe were nearly 0.4 eV too low"], "caution": "Some of these results are doubtful; see the notes after them.", "electron_barrier_eV": 1.17, "hole_barrier_eV": 0.79, "hse06_band_gap_eV": 1.96, "interface_energy_J_per_m2": 0.69, "interface_energy_with_no_reservoir_J_per_m2": 1.83, "values_are": "means over the cells", "cells_without_a_result": 0, "barrier_standard_error_eV": 0.1, "barrier_standard_error_is": "from the 0.14 eV by which such a contact's cells usually scatter", "chemical_potentials_against_the_elements_eV": {"Zn": -0.57, "Te": -0.57, "V": -0.41, "Al": -0.82, "C": -0.82}, "cells": [{"contact_face": "(0001)", "contact_strains_percent": [3.8, -0.1], "area_angstrom2": 112.2, "formula": "C45Al30Te54V90Zn50", "electron_barrier_eV": 1.18, "hole_barrier_eV": 0.78, "interface_energy_J_per_m2": 0.78, "rough_electron_barriers_at_the_semiconductors_upper_and_lower_faces_from_the_field_in_its_middle_eV": [1.08, 1.29], "k_mesh": [4, 2, 1], "largest_force_eV_per_angstrom": 0.033, "relaxation_settled": true, "thickest_mixed_layer_angstrom": 0.0, "contact_atoms": 165, "contact_atoms_over_3.6_angstrom_from_the_semiconductors": 109, "structure_from_the_learned_potential": {"lattice_angstrom": [[-8.647, 0.0, 0.0], [-4.324, -12.971, 0.0], [-0.889, 1.856, 43.699]], "species": ["V", "V", "V", "V", "V", "V", "V", "V", "V", "V", "V", "V", "V", "V", "V", "C", "C", "C", "C", "C", "C", "C", "C", "C", "C", "C", "C", "C", "C", "C", "V", "V", "V", "V", "V", "V", "V", "V", "V", "V", "V", "V", "V", "V", "V", "Te", "Zn", "Zn", "Te", "Te", "Te", "Te", "Zn", "Zn", "Zn", "Zn", "Zn", "Zn", "Te", "Te", "Te", "Te", "Te", "Te", "Zn", "Zn", "Zn", "Zn", "Zn", "Zn", "Te", "Te", "Te", "Te", "Te", "Te", "Zn", "Zn", "Zn", "Zn", "Zn", "Zn", "Te", "Te", "Te", "Te", "Te", "Te", "Zn", "Zn", "Zn", "Zn", "Zn", "Zn", "Te", "Te", "Te", "Te", "Te", "Te", "Zn", "Zn", "Zn", "Zn", "Zn", "Zn", "Te", "Te", "Te", "Te", "Te", "Te", "Zn", "Zn", "Zn", "Zn", "Zn", "Zn", "Te", "Te", "Te", "Te", "Te", "Te", "Zn", "Zn", "Zn", "Zn", "Zn", "Zn", "Te", "Te", "Te", "Te", "Te", "Te", "Zn", "Zn", "Zn", "Zn", "Te", "Te", "Te", "Te", "Te", "Zn", "Te", "Te", "Zn", "V", "V", "V", "V", "V", "V", "V", "V", "V", "V", "V", "V", "V", "V", "V", "C", "C", "C", "C", "C", "C", "C", "C", "C", "C", "C", "C", "C", "C", "C", "V", "V", "V", "V", "V", "V", "V", "V", "V", "V", "V", "V", "V", "V", "V", "Al", "Al", "Al", "Al", "Al", "Al", "Al", "Al", "Al", "Al", "Al", "Al", "Al", "Al", "Al", "V", "V", "V", "V", "V", "V", "V", "V", "V", "V", "V", "V", "V", "V", "V", "C", "C", "C", "C", "C", "C", "C", "C", "C", "C", "C", "C", "C", "C", "C", "V", "V", "V", "V", "V", "V", "V", "V", "V", "V", "V", "V", "V", "V", "V", "Al", "Al", "Al", "Al", "Al", "Al", "Al", "Al", "Al", "Al", "Al", "Al", "Al", "Al", "Al"], "cartesian_positions_angstrom": [[-8.642, -2.069, -16.935], [-4.318, -4.7, -16.932], [-2.866, -2.102, -16.929], [-7.198, -4.711, -16.927], [-5.769, -2.102, -16.929], [-10.084, -4.711, -16.927], [-8.642, -12.454, -16.896], [-8.641, -7.303, -16.891], [-11.542, -12.463, -16.862], [-5.742, -12.464, -16.861], [-5.767, -7.31, -16.86], [-2.867, -7.31, -16.86], [-7.196, -9.887, -16.845], [-10.088, -9.886, -16.845], [-4.318, -9.895, -16.828], [-4.318, -1.249, -15.874], [-8.642, -3.807, -15.862], [-2.889, -3.823, -15.854], [-5.747, -3.824, -15.852], [-4.318, -6.416, -15.825], [-1.441, -1.235, -15.789], [-7.196, -1.235, -15.791], [-7.213, -11.614, -15.766], [-10.072, -11.614, -15.768], [-7.196, -6.41, -15.768], [-10.086, -6.409, -15.766], [-8.642, -9.02, -15.734], [-5.762, -9.018, -15.715], [-11.521, -9.017, -15.716], [-4.319, -11.618, -15.711], [-7.211, -2.981, -14.767], [-1.424, -2.982, -14.766], [-8.639, -5.52, -14.745], [-2.916, -0.381, -14.736], [-5.719, -0.38, -14.737], [-2.92, -5.508, -14.712], [-5.716, -5.512, -14.709], [-4.318, -2.945, -14.704], [-7.234, -8.13, -14.666], [-10.048, -8.127, -14.664], [-8.64, -0.418, -14.65], [-4.316, -8.141, -14.635], [-11.495, -10.765, -14.63], [-5.788, -10.765, -14.628], [-8.643, -10.736, -14.626], [-8.644, -2.24, -12.597], [-6.08, -3.793, -12.585], [-2.57, -3.787, -12.586], [-4.318, -1.225, -12.574], [-8.642, -6.884, -12.534], [-4.317, -9.958, -12.532], [-4.315, -6.468, -12.518], [-11.243, -12.547, -12.527], [-6.045, -12.544, -12.524], [-7.326, -10.016, -12.466], [-9.963, -10.015, -12.464], [-6.498, -6.592, -10.745], [-10.786, -6.59, -10.743], [-6.414, -12.966, -9.964], [-6.555, -0.0, -9.967], [-2.202, -4.17, -9.941], [-6.444, -4.173, -9.939], [-10.713, -8.974, -9.889], [-6.575, -8.976, -9.892], [-8.648, -12.906, -8.6], [-4.322, -12.897, -8.466], [-4.32, -8.797, -8.43], [-8.647, -4.202, -8.402], [-4.323, -4.284, -8.326], [-8.643, -8.693, -8.274], [-8.647, -6.431, -6.92], [-8.647, -2.095, -6.874], [-4.323, -6.544, -6.948], [-4.323, -2.088, -6.905], [-8.647, -10.874, -6.842], [-4.323, -10.836, -6.814], [-6.486, -10.809, -5.35], [-6.486, -6.486, -5.35], [-10.809, -10.809, -5.35], [-2.162, -6.486, -5.35], [-2.162, -2.162, -5.35], [-6.486, -2.162, -5.35], [-6.486, -8.647, -3.822], [-6.486, -4.324, -3.822], [-10.809, -8.647, -3.822], [-2.162, -4.324, -3.822], [-2.162, 0.0, -3.822], [-6.486, 0.0, -3.822], [-4.324, -12.971, -2.293], [-4.324, -8.647, -2.293], [-8.647, -12.971, -2.293], [-8.647, -8.647, -2.293], [-8.647, -4.324, -2.293], [-4.324, -4.324, -2.293], [-4.324, -10.809, -0.764], [-4.324, -6.486, -0.764], [-8.647, -10.809, -0.764], [-8.647, -6.486, -0.764], [-8.647, -2.162, -0.764], [-4.324, -2.162, -0.764], [-6.486, -2.162, 0.764], [-10.809, -10.809, 0.764], [-2.162, -2.162, 0.764], [-6.486, -10.809, 0.764], [-6.486, -6.486, 0.764], [-2.162, -6.486, 0.764], [-6.486, 0.0, 2.293], [-10.809, -8.647, 2.293], [-2.162, 0.0, 2.293], [-6.486, -8.647, 2.293], [-6.486, -4.324, 2.293], [-2.162, -4.324, 2.293], [-4.324, -4.324, 3.822], [-8.647, -12.971, 3.822], [-8.647, -4.324, 3.822], [-4.324, -12.971, 3.822], [-4.324, -8.647, 3.822], [-8.647, -8.647, 3.822], [-4.324, -2.162, 5.35], [-8.647, -10.809, 5.35], [-8.647, -2.162, 5.35], [-4.324, -10.809, 5.35], [-4.324, -6.486, 5.35], [-8.647, -6.486, 5.35], [-10.798, -6.589, 6.912], [-2.162, -2.31, 6.803], [-6.472, -6.529, 6.913], [-6.489, -2.209, 6.904], [-10.783, -10.66, 6.867], [-6.484, -10.694, 6.837], [-2.622, -4.393, 8.31], [-2.179, -0.047, 8.238], [-6.656, -8.646, 8.428], [-10.846, -12.896, 8.311], [-10.594, -8.691, 8.635], [-6.436, -4.274, 8.692], [-8.911, -4.264, 9.058], [-4.365, -8.649, 9.556], [-4.333, -0.142, 9.674], [-4.446, -12.621, 9.717], [-4.798, -10.595, 11.442], [-3.964, -2.074, 11.569], [-8.342, -11.305, 11.604], [-3.49, -6.932, 11.636], [-7.066, -7.031, 11.66], [-6.226, -4.01, 11.637], [-7.803, -1.092, 11.68], [-9.582, -4.035, 11.72], [-9.726, -8.745, 11.695], [-6.625, -10.634, 13.666], [-5.217, -7.938, 13.692], [-8.068, -2.88, 13.692], [-3.802, -0.246, 13.698], [-2.365, -2.851, 13.705], [-0.822, -0.24, 13.72], [-9.554, -10.566, 13.8], [-5.189, -2.87, 13.807], [-3.802, -5.46, 13.824], [-3.74, -10.584, 13.816], [-6.624, -0.233, 13.813], [-6.627, -5.455, 13.833], [-9.543, -5.467, 13.836], [-10.996, -8.001, 13.837], [-8.11, -7.998, 13.848], [-6.647, -12.338, 14.752], [-0.881, -1.969, 14.756], [-5.2, -9.726, 14.812], [-8.075, -9.761, 14.837], [-12.407, -12.341, 14.837], [-6.641, -1.962, 14.844], [-2.327, -4.559, 14.86], [-8.098, -4.583, 14.868], [-9.502, -12.323, 14.861], [-3.762, -1.958, 14.879], [-5.21, -4.563, 14.928], [-10.98, -9.719, 14.926], [-3.792, -7.136, 14.935], [-6.647, -7.168, 14.934], [-9.547, -7.174, 14.939], [-2.304, -1.079, 15.898], [-5.224, -11.481, 15.93], [-9.524, -3.65, 15.944], [-8.052, -11.477, 15.94], [-6.632, -8.916, 15.947], [-8.105, -1.12, 15.947], [-5.188, -1.09, 15.965], [-6.676, -3.671, 15.972], [-3.746, -3.674, 15.976], [-10.964, -11.478, 15.976], [-3.796, -8.865, 15.984], [-9.519, -8.9, 16.013], [-8.095, -6.289, 16.018], [-2.326, -6.27, 16.019], [-5.223, -6.287, 16.022], [-10.978, -8.003, 18.143], [-5.218, -8.013, 18.142], [-3.776, -10.599, 18.122], [-8.081, -8.012, 18.141], [-6.644, -10.598, 18.118], [-0.888, -0.212, 18.109], [-9.52, -10.612, 18.129], [-3.75, -0.213, 18.111], [-2.316, -2.787, 18.118], [-6.652, -0.224, 18.121], [-5.209, -2.802, 18.128], [-3.768, -5.389, 18.147], [-8.099, -2.8, 18.126], [-6.658, -5.389, 18.146], [-9.535, -5.381, 18.139], [-2.326, -6.288, 20.29], [-5.209, -6.29, 20.29], [-3.768, -8.884, 20.289], [-8.093, -6.29, 20.29], [-6.65, -8.885, 20.292], [-5.208, -11.475, 20.284], [-9.531, -8.884, 20.286], [-8.088, -11.476, 20.284], [-2.324, -1.094, 20.284], [-10.973, -11.475, 20.281], [-5.206, -1.096, 20.282], [-3.765, -3.689, 20.288], [-8.092, -1.095, 20.283], [-6.65, -3.691, 20.288], [-9.533, -3.69, 20.29], [-3.768, -7.158, 21.393], [-6.65, -7.158, 21.394], [-5.208, -9.749, 21.393], [-9.533, -7.159, 21.393], [-8.092, -9.75, 21.393], [-6.648, -12.339, 21.39], [-10.973, -9.749, 21.39], [-9.532, -12.339, 21.386], [-3.766, -1.962, 21.388], [-12.414, -12.339, 21.388], [-6.649, -1.962, 21.387], [-5.208, -4.561, 21.39], [-0.884, -1.962, 21.39], [-8.091, -4.562, 21.391], [-2.327, -4.562, 21.392], [-10.973, -8.026, 22.495], [-5.207, -8.025, 22.498], [-3.765, -10.614, 22.492], [-8.089, -8.026, 22.496], [-6.648, -10.615, 22.494], [-0.882, -0.236, 22.488], [-9.531, -10.615, 22.493], [-3.765, -0.236, 22.487], [-2.325, -2.835, 22.488], [-6.648, -0.236, 22.486], [-5.207, -2.836, 22.486], [-3.767, -5.434, 22.492], [-8.088, -2.835, 22.487], [-6.648, -5.434, 22.492], [-9.531, -5.434, 22.492], [-2.329, -6.321, 24.658], [-5.208, -6.325, 24.667], [-3.77, -8.899, 24.67], [-8.087, -6.321, 24.658], [-6.647, -8.899, 24.67], [-5.208, -11.476, 24.648], [-9.532, -8.892, 24.661], [-8.082, -11.483, 24.646], [-2.324, -1.121, 24.627], [-10.982, -11.483, 24.645], [-5.208, -1.122, 24.627], [-3.764, -3.737, 24.636], [-8.091, -1.121, 24.627], [-6.65, -3.737, 24.636], [-9.531, -3.732, 24.636]]}, "structure_relaxed_in_r2scan": {"lattice_angstrom": [[-8.647, 0.0, 0.0], [-4.324, -12.971, 0.0], [-0.893, 1.87, 43.637]], "species": ["V", "V", "V", "V", "V", "V", "V", "V", "V", "V", "V", "V", "V", "V", "V", "C", "C", "C", "C", "C", "C", "C", "C", "C", "C", "C", "C", "C", "C", "C", "V", "V", "V", "V", "V", "V", "V", "V", "V", "V", "V", "V", "V", "V", "V", "Te", "Zn", "Zn", "Te", "Te", "Te", "Te", "Zn", "Zn", "Zn", "Zn", "Zn", "Zn", "Te", "Te", "Te", "Te", "Te", "Te", "Zn", "Zn", "Zn", "Zn", "Zn", "Zn", "Te", "Te", "Te", "Te", "Te", "Te", "Zn", "Zn", "Zn", "Zn", "Zn", "Zn", "Te", "Te", "Te", "Te", "Te", "Te", "Zn", "Zn", "Zn", "Zn", "Zn", "Zn", "Te", "Te", "Te", "Te", "Te", "Te", "Zn", "Zn", "Zn", "Zn", "Zn", "Zn", "Te", "Te", "Te", "Te", "Te", "Te", "Zn", "Zn", "Zn", "Zn", "Zn", "Zn", "Te", "Te", "Te", "Te", "Te", "Te", "Zn", "Zn", "Zn", "Zn", "Zn", "Zn", "Te", "Te", "Te", "Te", "Te", "Te", "Zn", "Zn", "Zn", "Zn", "Te", "Te", "Te", "Te", "Te", "Zn", "Te", "Te", "Zn", "V", "V", "V", "V", "V", "V", "V", "V", "V", "V", "V", "V", "V", "V", "V", "C", "C", "C", "C", "C", "C", "C", "C", "C", "C", "C", "C", "C", "C", "C", "V", "V", "V", "V", "V", "V", "V", "V", "V", "V", "V", "V", "V", "V", "V", "Al", "Al", "Al", "Al", "Al", "Al", "Al", "Al", "Al", "Al", "Al", "Al", "Al", "Al", "Al", "V", "V", "V", "V", "V", "V", "V", "V", "V", "V", "V", "V", "V", "V", "V", "C", "C", "C", "C", "C", "C", "C", "C", "C", "C", "C", "C", "C", "C", "C", "V", "V", "V", "V", "V", "V", "V", "V", "V", "V", "V", "V", "V", "V", "V", "Al", "Al", "Al", "Al", "Al", "Al", "Al", "Al", "Al", "Al", "Al", "Al", "Al", "Al", "Al"], "cartesian_positions_angstrom": [[-8.644, -2.086, -16.92], [-4.32, -4.7, -16.924], [-2.873, -2.104, -16.922], [-7.205, -4.709, -16.91], [-5.768, -2.105, -16.922], [-10.083, -4.71, -16.908], [-8.643, -12.452, -16.891], [-8.643, -7.298, -16.879], [-11.54, -12.46, -16.86], [-5.747, -12.46, -16.858], [-5.762, -7.313, -16.859], [-2.878, -7.313, -16.861], [-7.197, -9.894, -16.833], [-10.09, -9.894, -16.832], [-4.321, -9.893, -16.825], [-4.319, -1.261, -15.853], [-8.644, -3.799, -15.84], [-2.894, -3.829, -15.838], [-5.744, -3.828, -15.838], [-4.32, -6.415, -15.805], [-1.441, -1.235, -15.778], [-7.197, -1.235, -15.778], [-7.211, -11.617, -15.754], [-10.076, -11.617, -15.755], [-7.195, -6.415, -15.76], [-10.091, -6.415, -15.759], [-8.643, -9.023, -15.715], [-5.763, -9.023, -15.706], [-11.524, -9.023, -15.707], [-4.32, -11.612, -15.705], [-7.199, -2.982, -14.774], [-1.441, -2.981, -14.774], [-8.643, -5.504, -14.759], [-2.919, -0.376, -14.75], [-5.718, -0.376, -14.751], [-2.911, -5.515, -14.723], [-5.728, -5.511, -14.724], [-4.318, -2.95, -14.709], [-7.221, -8.129, -14.695], [-10.066, -8.13, -14.695], [-8.642, -0.408, -14.675], [-4.318, -8.145, -14.64], [-11.502, -10.772, -14.624], [-5.785, -10.774, -14.624], [-8.643, -10.761, -14.61], [-8.644, -2.181, -12.626], [-6.124, -3.807, -12.608], [-2.514, -3.808, -12.608], [-4.321, -1.249, -12.606], [-8.646, -6.897, -12.564], [-4.319, -9.965, -12.546], [-4.326, -6.433, -12.55], [-11.144, -12.472, -12.528], [-6.147, -12.468, -12.526], [-7.346, -10.01, -12.487], [-9.94, -10.016, -12.485], [-6.525, -6.616, -10.738], [-10.768, -6.616, -10.743], [-6.408, -13.008, -9.963], [-6.559, -0.035, -9.963], [-2.19, -4.195, -9.951], [-6.456, -4.193, -9.95], [-10.724, -8.998, -9.894], [-6.567, -8.998, -9.894], [-8.645, -12.889, -8.622], [-4.322, -12.889, -8.459], [-4.322, -8.789, -8.424], [-8.647, -4.205, -8.407], [-4.323, -4.288, -8.34], [-8.646, -8.693, -8.283], [-8.647, -6.435, -6.916], [-8.647, -2.096, -6.866], [-4.323, -6.54, -6.941], [-4.323, -2.089, -6.905], [-8.647, -10.872, -6.834], [-4.324, -10.834, -6.807], [-6.486, -10.809, -5.35], [-6.486, -6.486, -5.35], [-10.809, -10.809, -5.35], [-2.162, -6.486, -5.35], [-2.162, -2.162, -5.35], [-6.486, -2.162, -5.35], [-6.486, -8.647, -3.822], [-6.486, -4.324, -3.822], [-10.809, -8.647, -3.822], [-2.162, -4.324, -3.822], [-2.162, 0.0, -3.822], [-6.486, 0.0, -3.822], [-4.324, -12.971, -2.293], [-4.324, -8.647, -2.293], [-8.647, -12.971, -2.293], [-8.647, -8.647, -2.293], [-8.647, -4.324, -2.293], [-4.324, -4.324, -2.293], [-4.324, -10.809, -0.764], [-4.324, -6.486, -0.764], [-8.647, -10.809, -0.764], [-8.647, -6.486, -0.764], [-8.647, -2.162, -0.764], [-4.324, -2.162, -0.764], [-6.486, -2.162, 0.764], [-10.809, -10.809, 0.764], [-2.162, -2.162, 0.764], [-6.486, -10.809, 0.764], [-6.486, -6.486, 0.764], [-2.162, -6.486, 0.764], [-6.486, 0.0, 2.293], [-10.809, -8.647, 2.293], [-2.162, 0.0, 2.293], [-6.486, -8.647, 2.293], [-6.486, -4.324, 2.293], [-2.162, -4.324, 2.293], [-4.324, -4.324, 3.822], [-8.647, -12.971, 3.822], [-8.647, -4.324, 3.822], [-4.324, -12.971, 3.822], [-4.324, -8.647, 3.822], [-8.647, -8.647, 3.822], [-4.324, -2.162, 5.35], [-8.647, -10.809, 5.35], [-8.647, -2.162, 5.35], [-4.324, -10.809, 5.35], [-4.324, -6.486, 5.35], [-8.647, -6.486, 5.35], [-10.799, -6.568, 6.911], [-2.161, -2.322, 6.81], [-6.472, -6.545, 6.907], [-6.488, -2.213, 6.926], [-10.779, -10.678, 6.885], [-6.481, -10.698, 6.841], [-2.593, -4.393, 8.336], [-2.182, -0.057, 8.24], [-6.643, -8.65, 8.426], [-10.861, -12.907, 8.344], [-10.568, -8.679, 8.619], [-6.411, -4.293, 8.691], [-8.886, -4.281, 9.13], [-4.337, -8.693, 9.538], [-4.326, -0.165, 9.701], [-4.475, -12.618, 9.77], [-4.762, -10.58, 11.426], [-3.912, -2.079, 11.614], [-8.348, -11.337, 11.659], [-3.571, -6.96, 11.684], [-7.052, -7.056, 11.695], [-6.097, -4.105, 11.663], [-7.804, -1.1, 11.736], [-9.515, -4.054, 11.773], [-9.778, -8.761, 11.733], [-6.627, -10.614, 13.682], [-5.232, -7.94, 13.743], [-8.085, -2.863, 13.753], [-3.82, -0.264, 13.73], [-2.356, -2.855, 13.757], [-0.828, -0.263, 13.789], [-9.568, -10.564, 13.822], [-5.196, -2.846, 13.821], [-3.818, -5.443, 13.854], [-3.73, -10.608, 13.836], [-6.638, -0.224, 13.866], [-6.646, -5.439, 13.857], [-9.542, -5.459, 13.895], [-11.014, -7.988, 13.857], [-8.105, -7.968, 13.875], [-6.652, -12.329, 14.753], [-0.889, -1.966, 14.818], [-5.204, -9.723, 14.805], [-8.078, -9.746, 14.819], [-12.415, -12.338, 14.871], [-6.638, -1.954, 14.872], [-2.343, -4.559, 14.877], [-8.102, -4.577, 14.9], [-9.518, -12.316, 14.875], [-3.773, -1.966, 14.895], [-5.218, -4.548, 14.931], [-10.986, -9.716, 14.917], [-3.801, -7.116, 14.942], [-6.653, -7.151, 14.949], [-9.556, -7.152, 14.939], [-2.328, -1.065, 15.918], [-5.237, -11.464, 15.935], [-9.537, -3.65, 15.976], [-8.063, -11.455, 15.933], [-6.64, -8.911, 15.958], [-8.097, -1.101, 15.977], [-5.188, -1.078, 15.984], [-6.679, -3.662, 15.984], [-3.761, -3.676, 15.997], [-10.963, -11.463, 15.995], [-3.796, -8.873, 15.977], [-9.529, -8.876, 15.996], [-8.101, -6.283, 16.043], [-2.34, -6.269, 16.034], [-5.229, -6.28, 16.037], [-10.98, -7.988, 18.143], [-5.223, -7.994, 18.142], [-3.783, -10.574, 18.125], [-8.087, -8.0, 18.142], [-6.648, -10.579, 18.118], [-0.895, -0.185, 18.116], [-9.521, -10.588, 18.126], [-3.753, -0.185, 18.117], [-2.324, -2.757, 18.126], [-6.658, -0.197, 18.127], [-5.217, -2.781, 18.13], [-3.775, -5.38, 18.15], [-8.105, -2.781, 18.138], [-6.662, -5.366, 18.15], [-9.545, -5.357, 18.145], [-2.329, -6.282, 20.274], [-5.212, -6.283, 20.275], [-3.77, -8.876, 20.273], [-8.094, -6.285, 20.272], [-6.65, -8.88, 20.276], [-5.21, -11.467, 20.269], [-9.533, -8.878, 20.271], [-8.091, -11.466, 20.272], [-2.327, -1.086, 20.272], [-10.974, -11.466, 20.266], [-5.208, -1.087, 20.268], [-3.768, -3.683, 20.272], [-8.093, -1.086, 20.269], [-6.651, -3.683, 20.275], [-9.535, -3.683, 20.276], [-3.772, -7.152, 21.373], [-6.654, -7.154, 21.372], [-5.211, -9.743, 21.374], [-9.536, -7.153, 21.372], [-8.094, -9.743, 21.373], [-6.652, -12.331, 21.371], [-10.977, -9.743, 21.37], [-9.534, -12.332, 21.368], [-3.771, -1.956, 21.37], [-12.418, -12.331, 21.368], [-6.652, -1.954, 21.369], [-5.211, -4.556, 21.371], [-0.888, -1.955, 21.372], [-8.094, -4.557, 21.371], [-2.33, -4.556, 21.372], [-10.98, -8.018, 22.472], [-5.214, -8.018, 22.475], [-3.772, -10.607, 22.47], [-8.096, -8.018, 22.473], [-6.654, -10.607, 22.474], [-0.888, -0.226, 22.469], [-9.538, -10.607, 22.474], [-3.772, -0.229, 22.468], [-2.332, -2.829, 22.468], [-6.654, -0.227, 22.467], [-5.214, -2.828, 22.469], [-3.773, -5.426, 22.471], [-8.095, -2.827, 22.467], [-6.655, -5.428, 22.47], [-9.538, -5.428, 22.47], [-2.331, -6.332, 24.622], [-5.212, -6.332, 24.63], [-3.767, -8.906, 24.63], [-8.092, -6.332, 24.622], [-6.654, -8.904, 24.63], [-5.211, -11.479, 24.608], [-9.534, -8.899, 24.622], [-8.086, -11.488, 24.609], [-2.325, -1.136, 24.589], [-10.984, -11.488, 24.609], [-5.212, -1.124, 24.588], [-3.764, -3.742, 24.602], [-8.095, -1.134, 24.589], [-6.658, -3.744, 24.602], [-9.534, -3.742, 24.596]]}}, {"contact_face": "(0001)", "contact_strains_percent": [6.0, 2.0], "area_angstrom2": 93.5, "formula": "C48Al36Te47V96Zn39", "electron_barrier_eV": 1.15, "hole_barrier_eV": 0.81, "interface_energy_J_per_m2": 0.61, "rough_electron_barriers_at_the_semiconductors_upper_and_lower_faces_from_the_field_in_its_middle_eV": [1.28, 1.01], "k_mesh": [4, 2, 1], "largest_force_eV_per_angstrom": 0.042, "relaxation_settled": true, "thickest_mixed_layer_angstrom": 0.0, "contact_atoms": 180, "contact_atoms_over_3.6_angstrom_from_the_semiconductors": 139, "structure_from_the_learned_potential": {"lattice_angstrom": [[4.324, 4.324, 0.0], [-12.971, 8.647, 0.0], [-6.592, 4.074, 50.307]], "species": ["V", "V", "V", "V", "V", "V", "V", "V", "V", "V", "V", "V", "C", "C", "C", "C", "C", "C", "C", "C", "C", "C", "C", "C", "V", "V", "V", "V", "V", "V", "V", "V", "V", "V", "V", "V", "Te", "Te", "Te", "Te", "Te", "Zn", "Te", "Zn", "Zn", "Zn", "Zn", "Te", "Te", "Te", "Te", "Te", "Zn", "Zn", "Zn", "Zn", "Zn", "Te", "Te", "Te", "Te", "Te", "Zn", "Zn", "Zn", "Zn", "Zn", "Te", "Te", "Te", "Te", "Te", "Zn", "Zn", "Zn", "Zn", "Zn", "Te", "Te", "Te", "Te", "Te", "Zn", "Zn", "Zn", "Zn", "Zn", "Te", "Te", "Te", "Te", "Te", "Zn", "Zn", "Zn", "Zn", "Zn", "Te", "Te", "Te", "Te", "Te", "Zn", "Zn", "Zn", "Zn", "Zn", "Te", "Te", "Te", "Te", "Te", "Zn", "Zn", "Zn", "Te", "Te", "Te", "Zn", "Te", "Te", "Te", "V", "V", "V", "V", "V", "V", "V", "V", "V", "V", "V", "V", "C", "C", "C", "C", "C", "C", "C", "C", "C", "C", "C", "C", "V", "V", "V", "V", "V", "V", "V", "V", "V", "V", "V", "V", "Al", "Al", "Al", "Al", "Al", "Al", "Al", "Al", "Al", "Al", "Al", "Al", "V", "V", "V", "V", "V", "V", "V", "V", "V", "V", "V", "V", "C", "C", "C", "C", "C", "C", "C", "C", "C", "C", "C", "C", "V", "V", "V", "V", "V", "V", "V", "V", "V", "V", "V", "V", "Al", "Al", "Al", "Al", "Al", "Al", "Al", "Al", "Al", "Al", "Al", "Al", "V", "V", "V", "V", "V", "V", "V", "V", "V", "V", "V", "V", "C", "C", "C", "C", "C", "C", "C", "C", "C", "C", "C", "C", "V", "V", "V", "V", "V", "V", "V", "V", "V", "V", "V", "V", "Al", "Al", "Al", "Al", "Al", "Al", "Al", "Al", "Al", "Al", "Al", "Al"], "cartesian_positions_angstrom": [[-9.69, 7.646, -17.376], [-6.797, 6.939, -17.365], [-7.532, 9.802, -17.37], [-0.316, 2.601, -17.341], [-4.664, 9.082, -17.346], [-8.276, 12.709, -17.34], [-10.445, 10.544, -17.335], [-1.094, 5.502, -17.318], [1.818, 4.745, -17.324], [-3.234, 3.358, -17.311], [-1.779, 8.375, -17.314], [-3.945, 6.213, -17.303], [-7.042, 11.48, -16.357], [-8.502, 6.452, -16.32], [-0.589, 7.181, -16.277], [-9.198, 9.303, -16.302], [-2.014, 2.127, -16.271], [-6.344, 8.635, -16.281], [0.136, 4.271, -16.257], [3.026, 3.568, -16.242], [0.862, 1.396, -16.23], [-5.618, 5.739, -16.219], [-3.458, 7.89, -16.216], [-2.766, 5.031, -16.175], [-8.717, 10.985, -15.291], [0.616, 5.953, -15.269], [-7.33, 5.289, -15.258], [-1.511, 3.777, -15.24], [-10.872, 8.814, -15.26], [-5.147, 7.44, -15.209], [-7.98, 8.085, -15.201], [-0.841, 0.951, -15.185], [-5.863, 10.329, -15.154], [-2.234, 6.704, -15.118], [1.357, 3.064, -15.118], [-4.447, 4.513, -15.102], [-10.207, 10.342, -13.229], [-7.304, 11.68, -13.167], [-0.544, 2.707, -13.049], [-8.218, 6.361, -13.024], [-0.313, 6.951, -13.016], [1.791, 4.886, -13.023], [-4.182, 6.31, -12.989], [-6.344, 8.782, -13.016], [-2.163, 6.361, -11.162], [-6.28, 6.339, -11.134], [-10.801, 10.712, -10.52], [2.126, 4.531, -10.155], [-6.45, 8.722, -10.144], [-2.192, 4.111, -9.986], [-10.786, 8.338, -9.814], [-2.128, 8.538, -9.751], [-0.05, 4.368, -8.497], [-0.003, 0.044, -8.4], [-8.607, 8.656, -8.411], [-4.398, 8.672, -8.411], [-4.184, 4.32, -8.316], [0.001, 2.212, -6.91], [-8.632, 6.488, -6.884], [-8.658, 10.82, -6.894], [0.009, 6.455, -6.866], [-4.339, 6.515, -6.877], [-6.486, 10.809, -5.35], [-2.162, 6.486, -5.35], [-6.486, 6.486, -5.35], [2.162, 2.162, -5.35], [-2.162, 2.162, -5.35], [-10.809, 8.647, -3.822], [-2.162, 8.647, -3.822], [-6.486, 8.647, -3.822], [2.162, 4.324, -3.822], [-2.162, 4.324, -3.822], [-4.324, 8.647, -2.293], [0.0, 4.324, -2.293], [-4.324, 4.324, -2.293], [-8.647, 8.647, -2.293], [4.324, 4.324, -2.293], [-8.647, 6.486, -0.764], [0.0, 6.486, -0.764], [-4.324, 6.486, -0.764], [-8.647, 10.809, -0.764], [0.0, 2.162, -0.764], [-2.162, 6.486, 0.764], [2.162, 2.162, 0.764], [-2.162, 2.162, 0.764], [-6.486, 6.486, 0.764], [-6.486, 10.809, 0.764], [-2.162, 8.647, 2.293], [2.162, 4.324, 2.293], [-2.162, 4.324, 2.293], [-6.486, 8.647, 2.293], [-10.809, 8.647, 2.293], [0.0, 4.324, 3.822], [-8.647, 8.647, 3.822], [4.324, 4.324, 3.822], [-4.324, 4.324, 3.822], [-4.324, 8.647, 3.822], [0.0, 6.486, 5.35], [-8.647, 10.809, 5.35], [0.0, 2.162, 5.35], [-4.324, 6.486, 5.35], [-8.647, 6.486, 5.35], [2.15, 2.12, 6.877], [-6.482, 6.611, 6.871], [-6.466, 10.692, 6.876], [-2.192, 2.22, 6.929], [-2.17, 6.379, 6.854], [-10.487, 8.587, 8.306], [-6.448, 4.324, 8.269], [-1.979, 4.328, 8.47], [-6.619, 8.639, 8.536], [1.934, 4.314, 8.621], [0.086, -0.052, 8.848], [-4.317, 8.584, 9.641], [-4.249, 4.338, 9.648], [-4.15, 6.375, 11.437], [-0.658, 2.438, 11.498], [-0.469, 6.703, 11.46], [1.638, 4.575, 11.475], [-8.228, 6.216, 11.535], [-7.275, 11.246, 11.58], [-10.322, 10.134, 11.618], [-2.333, 6.491, 13.548], [1.254, 2.825, 13.564], [-4.538, 4.269, 13.559], [-0.955, 0.717, 13.632], [-5.918, 10.145, 13.622], [-1.613, 3.543, 13.679], [-10.979, 8.584, 13.667], [-8.137, 7.848, 13.687], [-5.255, 7.152, 13.68], [0.519, 5.725, 13.702], [-8.813, 10.748, 13.706], [-7.446, 5.029, 13.723], [-2.862, 4.797, 14.612], [-6.451, 8.413, 14.66], [0.76, 1.158, 14.667], [2.927, 3.326, 14.678], [0.037, 4.037, 14.696], [-5.723, 5.481, 14.677], [-3.57, 7.639, 14.692], [-2.117, 1.891, 14.715], [-0.684, 6.948, 14.726], [-9.322, 9.083, 14.746], [-7.141, 11.252, 14.793], [-8.599, 6.224, 14.805], [-1.192, 5.267, 15.754], [-3.327, 3.12, 15.759], [1.716, 4.506, 15.765], [-4.035, 5.965, 15.76], [-1.882, 8.13, 15.768], [-0.416, 2.367, 15.782], [-10.549, 10.313, 15.775], [-8.376, 12.474, 15.775], [-4.784, 8.846, 15.793], [-7.629, 9.57, 15.801], [-6.895, 6.714, 15.813], [-9.808, 7.425, 15.841], [-8.124, 7.916, 17.954], [-5.242, 7.182, 17.941], [-5.977, 10.055, 17.953], [-7.412, 5.016, 17.939], [-4.534, 4.307, 17.926], [-1.656, 3.59, 17.922], [1.229, 2.864, 17.932], [-2.377, 6.46, 17.926], [0.504, 5.743, 17.92], [-0.937, 0.698, 17.93], [-11.034, 8.644, 17.943], [-8.867, 10.794, 17.936], [-6.927, 6.693, 20.084], [-4.045, 5.972, 20.082], [-4.765, 8.855, 20.088], [-1.884, 8.134, 20.081], [-3.326, 3.09, 20.076], [-0.446, 2.371, 20.077], [-10.533, 10.299, 20.085], [-1.164, 5.252, 20.077], [1.717, 4.534, 20.079], [-8.373, 12.46, 20.084], [-9.812, 7.417, 20.085], [-7.651, 9.579, 20.089], [-8.606, 6.212, 21.158], [-5.723, 5.489, 21.156], [-6.445, 8.373, 21.159], [-3.56, 7.65, 21.157], [-0.679, 6.931, 21.152], [-2.122, 1.888, 21.152], [0.759, 1.168, 21.155], [-2.841, 4.768, 21.152], [0.04, 4.049, 21.152], [2.921, 3.331, 21.156], [-7.166, 11.258, 21.158], [-9.329, 9.095, 21.159], [-8.121, 7.888, 22.226], [-5.238, 7.166, 22.225], [-5.959, 10.051, 22.226], [-7.399, 5.005, 22.225], [-4.516, 4.283, 22.222], [-1.636, 3.564, 22.221], [1.245, 2.845, 22.223], [-2.354, 6.445, 22.223], [0.526, 5.726, 22.221], [-0.917, 0.684, 22.224], [-11.005, 8.61, 22.226], [-8.843, 10.772, 22.226], [-6.913, 6.675, 24.377], [-4.03, 5.954, 24.374], [-4.751, 8.836, 24.376], [-1.868, 8.116, 24.374], [-3.308, 3.071, 24.373], [-0.426, 2.35, 24.374], [-10.515, 10.277, 24.376], [-1.146, 5.232, 24.373], [1.736, 4.512, 24.374], [-8.353, 12.439, 24.376], [-9.794, 7.395, 24.378], [-7.632, 9.557, 24.377], [-8.122, 7.879, 26.529], [-5.242, 7.16, 26.527], [-5.961, 10.041, 26.529], [-7.403, 4.998, 26.526], [-4.52, 4.276, 26.524], [-1.635, 3.554, 26.523], [1.248, 2.833, 26.525], [-2.358, 6.439, 26.523], [0.526, 5.717, 26.523], [-0.913, 0.671, 26.525], [-11.002, 8.597, 26.528], [-8.84, 10.759, 26.528], [-8.608, 6.202, 27.601], [-5.726, 5.482, 27.597], [-6.446, 8.364, 27.601], [-3.564, 7.644, 27.596], [-0.68, 6.923, 27.594], [-2.119, 1.878, 27.594], [0.764, 1.155, 27.597], [-2.842, 4.76, 27.593], [0.042, 4.039, 27.594], [2.926, 3.317, 27.596], [-7.164, 11.245, 27.602], [-9.326, 9.083, 27.601], [-6.93, 6.686, 28.671], [-4.045, 5.965, 28.663], [-4.768, 8.849, 28.67], [-1.885, 8.127, 28.665], [-3.324, 3.082, 28.662], [-0.439, 2.359, 28.664], [-10.529, 10.288, 28.668], [-1.162, 5.245, 28.662], [1.723, 4.522, 28.662], [-8.367, 12.45, 28.67], [-9.811, 7.406, 28.674], [-7.648, 9.568, 28.674], [-8.147, 7.901, 30.828], [-5.258, 7.175, 30.817], [-5.984, 10.058, 30.831], [-7.425, 5.011, 30.818], [-4.542, 4.302, 30.809], [-1.645, 3.569, 30.798], [1.242, 2.847, 30.814], [-2.385, 6.457, 30.81], [0.515, 5.723, 30.799], [-0.927, 0.68, 30.814], [-11.022, 8.624, 30.829], [-8.867, 10.778, 30.828]]}, "structure_relaxed_in_r2scan": {"lattice_angstrom": [[4.324, 4.324, 0.0], [-12.971, 8.647, 0.0], [-6.593, 4.084, 50.224]], "species": ["V", "V", "V", "V", "V", "V", "V", "V", "V", "V", "V", "V", "C", "C", "C", "C", "C", "C", "C", "C", "C", "C", "C", "C", "V", "V", "V", "V", "V", "V", "V", "V", "V", "V", "V", "V", "Te", "Te", "Te", "Te", "Te", "Zn", "Te", "Zn", "Zn", "Zn", "Zn", "Te", "Te", "Te", "Te", "Te", "Zn", "Zn", "Zn", "Zn", "Zn", "Te", "Te", "Te", "Te", "Te", "Zn", "Zn", "Zn", "Zn", "Zn", "Te", "Te", "Te", "Te", "Te", "Zn", "Zn", "Zn", "Zn", "Zn", "Te", "Te", "Te", "Te", "Te", "Zn", "Zn", "Zn", "Zn", "Zn", "Te", "Te", "Te", "Te", "Te", "Zn", "Zn", "Zn", "Zn", "Zn", "Te", "Te", "Te", "Te", "Te", "Zn", "Zn", "Zn", "Zn", "Zn", "Te", "Te", "Te", "Te", "Te", "Zn", "Zn", "Zn", "Te", "Te", "Te", "Zn", "Te", "Te", "Te", "V", "V", "V", "V", "V", "V", "V", "V", "V", "V", "V", "V", "C", "C", "C", "C", "C", "C", "C", "C", "C", "C", "C", "C", "V", "V", "V", "V", "V", "V", "V", "V", "V", "V", "V", "V", "Al", "Al", "Al", "Al", "Al", "Al", "Al", "Al", "Al", "Al", "Al", "Al", "V", "V", "V", "V", "V", "V", "V", "V", "V", "V", "V", "V", "C", "C", "C", "C", "C", "C", "C", "C", "C", "C", "C", "C", "V", "V", "V", "V", "V", "V", "V", "V", "V", "V", "V", "V", "Al", "Al", "Al", "Al", "Al", "Al", "Al", "Al", "Al", "Al", "Al", "Al", "V", "V", "V", "V", "V", "V", "V", "V", "V", "V", "V", "V", "C", "C", "C", "C", "C", "C", "C", "C", "C", "C", "C", "C", "V", "V", "V", "V", "V", "V", "V", "V", "V", "V", "V", "V", "Al", "Al", "Al", "Al", "Al", "Al", "Al", "Al", "Al", "Al", "Al", "Al"], "cartesian_positions_angstrom": [[-9.692, 7.643, -17.353], [-6.792, 6.932, -17.365], [-7.534, 9.799, -17.36], [-0.32, 2.6, -17.329], [-4.652, 9.098, -17.33], [-8.269, 12.703, -17.343], [-10.439, 10.531, -17.312], [-1.09, 5.507, -17.333], [1.815, 4.743, -17.315], [-3.23, 3.354, -17.308], [-1.776, 8.378, -17.306], [-3.932, 6.213, -17.296], [-7.038, 11.474, -16.339], [-8.489, 6.472, -16.294], [-0.588, 7.175, -16.286], [-9.199, 9.287, -16.258], [-2.015, 2.137, -16.252], [-6.343, 8.618, -16.287], [0.134, 4.27, -16.262], [3.028, 3.558, -16.249], [0.858, 1.387, -16.229], [-5.616, 5.743, -16.211], [-3.443, 7.905, -16.207], [-2.754, 5.022, -16.18], [-8.717, 10.994, -15.273], [0.611, 5.946, -15.28], [-7.317, 5.292, -15.271], [-1.505, 3.797, -15.265], [-10.906, 8.806, -15.227], [-5.129, 7.456, -15.249], [-7.974, 8.095, -15.215], [-0.848, 0.938, -15.227], [-5.87, 10.309, -15.128], [-2.218, 6.701, -15.145], [1.357, 3.052, -15.121], [-4.44, 4.505, -15.127], [-10.233, 10.395, -13.224], [-7.251, 11.584, -13.169], [-0.581, 2.662, -13.084], [-8.238, 6.405, -13.03], [-0.327, 6.988, -13.058], [1.752, 4.833, -13.062], [-4.212, 6.332, -13.019], [-6.285, 8.702, -13.047], [-2.165, 6.374, -11.225], [-6.293, 6.322, -11.141], [-10.788, 10.712, -10.548], [2.114, 4.534, -10.163], [-6.456, 8.71, -10.141], [-2.194, 4.134, -9.995], [-10.8, 8.351, -9.792], [-2.132, 8.528, -9.752], [-0.06, 4.382, -8.51], [-0.006, 0.056, -8.385], [-8.61, 8.649, -8.406], [-4.409, 8.668, -8.422], [-4.18, 4.332, -8.324], [-0.004, 2.225, -6.904], [-8.633, 6.485, -6.876], [-8.659, 10.822, -6.889], [0.011, 6.465, -6.864], [-4.337, 6.517, -6.87], [-6.486, 10.809, -5.35], [-2.162, 6.486, -5.35], [-6.486, 6.486, -5.35], [2.162, 2.162, -5.35], [-2.162, 2.162, -5.35], [-10.809, 8.647, -3.822], [-2.162, 8.647, -3.822], [-6.486, 8.647, -3.822], [2.162, 4.324, -3.822], [-2.162, 4.324, -3.822], [-4.324, 8.647, -2.293], [0.0, 4.324, -2.293], [-4.324, 4.324, -2.293], [-8.647, 8.647, -2.293], [4.324, 4.324, -2.293], [-8.647, 6.486, -0.764], [0.0, 6.486, -0.764], [-4.324, 6.486, -0.764], [-8.647, 10.809, -0.764], [0.0, 2.162, -0.764], [-2.162, 6.486, 0.764], [2.162, 2.162, 0.764], [-2.162, 2.162, 0.764], [-6.486, 6.486, 0.764], [-6.486, 10.809, 0.764], [-2.162, 8.647, 2.293], [2.162, 4.324, 2.293], [-2.162, 4.324, 2.293], [-6.486, 8.647, 2.293], [-10.809, 8.647, 2.293], [0.0, 4.324, 3.822], [-8.647, 8.647, 3.822], [4.324, 4.324, 3.822], [-4.324, 4.324, 3.822], [-4.324, 8.647, 3.822], [0.0, 6.486, 5.35], [-8.647, 10.809, 5.35], [0.0, 2.162, 5.35], [-4.324, 6.486, 5.35], [-8.647, 6.486, 5.35], [2.149, 2.11, 6.874], [-6.476, 6.618, 6.886], [-6.463, 10.709, 6.89], [-2.202, 2.233, 6.943], [-2.175, 6.377, 6.874], [-10.511, 8.607, 8.331], [-6.45, 4.33, 8.288], [-1.996, 4.325, 8.491], [-6.613, 8.65, 8.535], [1.913, 4.315, 8.637], [0.061, -0.021, 8.882], [-4.317, 8.615, 9.686], [-4.262, 4.341, 9.711], [-4.163, 6.394, 11.485], [-0.687, 2.392, 11.544], [-0.499, 6.713, 11.523], [1.609, 4.534, 11.519], [-8.235, 6.234, 11.578], [-7.254, 11.202, 11.628], [-10.326, 10.186, 11.655], [-2.315, 6.474, 13.599], [1.251, 2.817, 13.593], [-4.538, 4.267, 13.617], [-0.95, 0.697, 13.694], [-5.91, 10.13, 13.674], [-1.604, 3.557, 13.728], [-11.001, 8.578, 13.686], [-8.118, 7.846, 13.745], [-5.238, 7.158, 13.74], [0.505, 5.72, 13.738], [-8.816, 10.765, 13.731], [-7.439, 5.022, 13.763], [-2.846, 4.787, 14.642], [-6.446, 8.4, 14.685], [0.759, 1.154, 14.694], [2.921, 3.324, 14.716], [0.032, 4.034, 14.727], [-5.726, 5.486, 14.694], [-3.552, 7.647, 14.707], [-2.12, 1.898, 14.716], [-0.676, 6.948, 14.76], [-9.316, 9.07, 14.744], [-7.134, 11.251, 14.812], [-8.589, 6.231, 14.821], [-1.192, 5.27, 15.798], [-3.324, 3.118, 15.786], [1.709, 4.511, 15.783], [-4.032, 5.972, 15.769], [-1.879, 8.133, 15.791], [-0.423, 2.362, 15.799], [-10.543, 10.304, 15.782], [-8.375, 12.468, 15.809], [-4.78, 8.85, 15.815], [-7.629, 9.572, 15.83], [-6.899, 6.71, 15.842], [-9.811, 7.422, 15.857], [-8.129, 7.919, 17.964], [-5.243, 7.191, 17.954], [-5.98, 10.061, 17.965], [-7.423, 5.029, 17.948], [-4.538, 4.317, 17.941], [-1.661, 3.596, 17.937], [1.222, 2.872, 17.942], [-2.388, 6.47, 17.941], [0.5, 5.758, 17.935], [-0.945, 0.708, 17.942], [-11.037, 8.647, 17.953], [-8.871, 10.798, 17.947], [-6.919, 6.687, 20.085], [-4.038, 5.967, 20.088], [-4.758, 8.847, 20.088], [-1.879, 8.131, 20.086], [-3.318, 3.086, 20.08], [-0.439, 2.366, 20.079], [-10.527, 10.295, 20.086], [-1.157, 5.248, 20.079], [1.723, 4.529, 20.079], [-8.367, 12.455, 20.084], [-9.805, 7.412, 20.085], [-7.645, 9.575, 20.09], [-8.602, 6.208, 21.151], [-5.718, 5.485, 21.153], [-6.44, 8.37, 21.153], [-3.555, 7.647, 21.155], [-0.674, 6.928, 21.149], [-2.118, 1.884, 21.148], [0.763, 1.166, 21.15], [-2.836, 4.766, 21.151], [0.045, 4.046, 21.147], [2.925, 3.328, 21.151], [-7.162, 11.255, 21.152], [-9.325, 9.092, 21.153], [-8.121, 7.89, 22.219], [-5.237, 7.167, 22.22], [-5.959, 10.053, 22.219], [-7.399, 5.005, 22.221], [-4.515, 4.284, 22.219], [-1.634, 3.564, 22.216], [1.246, 2.845, 22.217], [-2.354, 6.446, 22.219], [0.526, 5.727, 22.216], [-0.917, 0.685, 22.217], [-11.004, 8.611, 22.218], [-8.842, 10.772, 22.219], [-6.9, 6.664, 24.357], [-4.016, 5.942, 24.356], [-4.738, 8.826, 24.357], [-1.854, 8.105, 24.356], [-3.295, 3.06, 24.355], [-0.414, 2.341, 24.355], [-10.502, 10.266, 24.355], [-1.134, 5.221, 24.356], [1.749, 4.502, 24.354], [-8.34, 12.429, 24.356], [-9.781, 7.384, 24.356], [-7.62, 9.545, 24.356], [-8.122, 7.886, 26.495], [-5.241, 7.165, 26.494], [-5.961, 10.048, 26.495], [-7.404, 5.005, 26.494], [-4.519, 4.284, 26.493], [-1.636, 3.563, 26.492], [1.248, 2.841, 26.491], [-2.357, 6.445, 26.492], [0.526, 5.726, 26.492], [-0.914, 0.68, 26.491], [-11.002, 8.606, 26.493], [-8.841, 10.768, 26.492], [-8.605, 6.205, 27.562], [-5.724, 5.486, 27.56], [-6.443, 8.367, 27.563], [-3.562, 7.648, 27.558], [-0.677, 6.926, 27.558], [-2.116, 1.881, 27.559], [0.767, 1.16, 27.558], [-2.838, 4.764, 27.558], [0.045, 4.044, 27.558], [2.929, 3.322, 27.556], [-7.162, 11.25, 27.561], [-9.323, 9.087, 27.56], [-6.926, 6.685, 28.63], [-4.042, 5.967, 28.623], [-4.764, 8.849, 28.63], [-1.881, 8.127, 28.624], [-3.32, 3.084, 28.623], [-0.434, 2.36, 28.626], [-10.525, 10.291, 28.624], [-1.16, 5.247, 28.623], [1.727, 4.522, 28.622], [-8.365, 12.452, 28.624], [-9.806, 7.408, 28.628], [-7.645, 9.569, 28.63], [-8.155, 7.913, 30.764], [-5.265, 7.187, 30.759], [-5.99, 10.076, 30.767], [-7.435, 5.026, 30.759], [-4.545, 4.314, 30.753], [-1.651, 3.58, 30.746], [1.24, 2.868, 30.758], [-2.393, 6.468, 30.757], [0.51, 5.735, 30.745], [-0.939, 0.701, 30.757], [-11.031, 8.645, 30.767], [-8.878, 10.8, 30.766]]}}], "notes_on_the_results": {"notes": ["in cell 2 the two interfaces together are rich in the semiconductor's anions, as the search could choose among a face's endings and add atoms; a real contact with fewer to draw on could have another barrier", "the search could add or remove atoms at the chemical potentials given, as if from a reservoir, and the interface energy includes what that gained; had the two crystals been their only source, with pure elements left over, the same cells would give 1.83 J/m², or less if those elements reacted in turn", "the calculated gap is 0.2 to 0.4 eV narrower than the measured one"]}, "run_times": ["structure search with the learned potential PET-MAD, 3 runs (266 to 278 atoms): 1,259 to 1,877 s each on 16 vCPUs (AMD EPYC, Intel Xeon).", "r²SCAN relaxation in our DFT code, 2 runs (266 to 269 atoms): 286 to 383 s each on 60 vCPUs (AMD EPYC).", "r²SCAN single point in our DFT code (269 atoms): 1,533 s on 60 vCPUs (Intel Xeon).", "r²SCAN single point in our DFT code (266 atoms): 219 s on 60 vCPUs (AMD EPYC)."]}